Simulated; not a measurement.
{"formula": "Ca2Mg2GeSi", "space_group": "P4mm", "property": "refractive index and optical absorption", "method": {"name": "r²SCAN by independent particles, moved to HSE06's gap, without excitons, local fields, phonons or spin–orbit coupling", "program": "dft", "known_error": "In our tests on 54 crystals with direct gaps over 1.2 eV, it missed the refractive index measured below the gap by 3% on average, while Abbe numbers were about a quarter too high, and absorption near the edge was often only half the measured."}, "caution": "Some of these results are doubtful; see the notes after them.", "values": {"refractive_index_at_long_wavelengths": 3.91, "electronic_permittivity": 15.3, "refractive_index_at_589_nm": 5.43, "refractive_index_at_589_nm_by_polarisation": {"across c": 5.33, "along c": 5.64}, "birefringence_at_long_wavelengths": 0.146, "birefringence_at_589_nm": 0.308, "abbe_number": null, "onset_of_direct_absorption_at_1_per_μm_eV": 0.61, "onset_above_band_gap_eV": 0.11, "onset_of_direct_absorption_at_10_per_μm_eV": 1.9, "direct_absorption_at_589_nm_per_μm": 34, "efficiency_of_an_ideal_solar_cell_0.5_μm_thick_by_direct_absorption_percent": 13.6}, "structure": {"cell": {"a": 4.391, "c": 7.295}, "sites": [["Ca", "1a", 0, 0, 0], ["Ca", "1b", 0.5, 0.5, 0.3086], ["Mg", "2c", 0.5, 0, 0.6554], ["Ge", "1a", 0, 0, 0.4214], ["Si", "1b", 0.5, 0.5, 0.8853]], "relaxed_in": "r²SCAN", "starting_structure": "a calculated one from the Open Quantum Materials Database"}, "ground_state": {"method": "r²SCAN", "program": "dft", "energy_above_hull_meV_per_atom": 24, "magnetic_order": "none"}, "notes_on_the_results": {"notes": ["Every transition is moved up by 0.18 eV, which makes the least direct gap 0.50 eV, as in HSE06. That is also its band gap, to within 0.02 eV.", "The transition across r²SCAN's least direct gap, at Γ, is forbidden or nearly so: its Kane energy 2|p|²/m is under 0.01 eV. The first transition at that point whose mean Kane energy is 1 eV or more lies 1.30 eV higher.", "Some polarisation reaches 1 per μm at 0.58 eV, and at 1.41 eV all of them do, a spread of 0.83 eV. By axis, it is first reached at 0.58 eV across c and 1.41 eV along c.", "Up to 8 eV, the mean ε₂, smoothed, has peaks of 3.1 at 0.9 eV and 33 at 2.7 eV.", "Light of 589 nm lies above the direct gap, so the index there is the real part of a complex one, which we haven't tested and which can change fast with the wavelength. The mean index rises by 0.4384 from 656 to 486 nm, for an Abbe number of 10.1, which doesn't count, since the crystal absorbs at or near those wavelengths.", "Sunlight (AM1.5G) offers 66.8 mA/cm² above the band gap of 0.50 eV, of which a film 500 nm thick on a mirror, with no reflection at its front, absorbs 62.2. With only the radiative loss of a perfect absorber with that gap, a film's efficiency would be 13.6%.", "The onsets share the error of HSE06's gap. In our tests on 27 semiconductors to which it gave under 1 eV, HSE06 missed the measured gap by 0.2 eV on average.", "The remaining notes are on the crystal's structure and ground state.", "In r²SCAN, a gap as narrow as this crystal's is often half the real one, or less."]}, "run_times": {"this_property": ["HSE06 single point with band energies, 6 runs (6 atoms, 108 k-points): from 15 s (bands at 3 k-points) to 38 s (bands at 4 k-points) on 16 vCPUs (AMD EPYC), summing to 2.2 min.", "r²SCAN single point with independent-particle optics, 2 runs (6 atoms, 216 k-points): 11 s (1 k-point for the optics, 19 empty bands) and 2.6 min (37 empty bands) on 4 vCPUs (AMD EPYC).", "Together these used 47 vCPU-minutes."]}}